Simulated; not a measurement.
{"formula": "Cd0.938Pb0.062S", "space_group": "P6_3mc", "property": "random alloy", "of": {"alloy": "Cd1-xPbxS", "x": 0.062}, "method": {"name": "r²SCAN+rVV10 on a special quasirandom cell of 96 atoms, at 0 K and without the entropy of mixing; the gap is HSE06's without spin–orbit coupling, self-consistent on one k-point, plus what a dense mesh adds in the end members, and with degenerate band edges averaged", "program": "The DFT code, and icet 4.0 for the arrangement", "known_error": "In our tests on 14 alloys of tetrahedral semiconductors, the gap (with spin–orbit coupling, where that was calculated) was on average 0.2 eV narrower than the measured one (mostly at low temperature)."}, "notes": ["In our tests two codes' mixing energies differed by up to 1.3 meV per atom, which here would be 0.04 eV in the interaction parameter.", "The cell holds only 3 Pb atoms, so it is a rough stand-in for a random alloy.", "The distances are means over each shared site's 4 nearest atoms.", "The formation energy is relative to hcp Cd, fcc Pb and orthorhombic S₈."], "caution": "Some of these results are doubtful; see the notes after them.", "values": {"band_gap_eV": 1.89, "band_gap_with_spin_orbit_eV": null, "gap_type": null, "bowing_at_this_x_eV": null, "end_members_gaps_in_this_structure_eV": {"CdS": 2.23}, "mixing_energy_meV_per_atom": 14.7, "interaction_parameter_eV_per_shared_site": 0.502, "formation_energy_eV_per_atom": -0.754, "density_g_per_cm3": 4.9, "volume_Å3_per_atom": 25.51, "volume_above_vegards_law_percent": 0.1, "mean_nearest_neighbour_distances_Å": {"Cd–S": 2.54, "Pb–S": 2.8}}, "structure": {"cell": {"a": 4.19, "c": 6.712}, "sites": [[{"Cd": 0.938, "Pb": 0.062}, "2b", "1/3", "2/3", 0], ["S", "2b", "1/3", "2/3", 0.3799]], "relaxed_in": "r²SCAN+rVV10", "starting_structure": "one between the relaxed CdS and PbS, both begun in the structure of CdS, which is a measured one from the Crystallography Open Database"}, "ground_state": {"method": "r²SCAN+rVV10", "program": "dft", "energy_above_hull_meV_per_atom": 24}, "notes_on_the_results": {"notes": ["The valence top has only 12% of its weight at Γ, unlike an end member's, so the gap counts as neither direct nor indirect. It may be narrower in a larger cell.", "The gap with spin–orbit coupling has no value, since the valence top's levels lie 0.22 eV apart in this cell, and the coupling moves them differently. Taken as it stands, the coupling's change of −0.07 eV would give 1.82 eV.", "The bowing has no value, since the end members' structures differ too much. Taken as they stand, the gaps would give 8.61 eV.", "That figure is of the gap at Γ, which is 2.23 eV in CdS and 4.83 in PbS.", "In the form that it relaxes to, PbS has a gap of 1.93 eV.", "PbS relaxes far from this structure, into space group P6_3/mmc, and the mixing energy and Vegard's law are taken from that form.", "By a learned potential, PbS would distort in this structure and gain 18 meV per atom. Its energy and volume leave that out, while the alloy's cell was free to distort, so the mixing energy may be too low, and the departure from Vegard's law may be the distortion's.", "Among measured and predicted phases the hull is of CdS (P6_3mc) and PbS (Fm-3m), and lies 9 meV per atom below those end members.", "The structure is the supercell's average, in CdS's symmetry, and the atoms lie up to 0.45 Å from its sites. A learned potential took the relaxation's first steps, and DFT finished it."]}, "run_times": {"this_property": ["r²SCAN+rVV10 single point, 2 runs (4 atoms): 6 s (144 k-points, spin-polarised) and 7 s (486 k-points) on 4 vCPUs (AMD EPYC).", "r²SCAN+rVV10 relaxation (4 atoms, 144 k-points, 5 steps): 4 s on 4 vCPUs (AMD EPYC 9R45).", "r²SCAN+rVV10 single point with band energies, 2 runs (4 atoms, 144 k-points): 6 s (bands at 3 k-points) and 7 s (bands at 64 k-points) on 4 vCPUs (AMD EPYC).", "The learned potential PET-MAD, first guess at the structure, which DFT may not use (4 atoms): 12 s on 4 vCPUs (AMD EPYC).", "r²SCAN+rVV10 single point, 4 runs (4 atoms): from 7 s (192 k-points) to 10 s (100 k-points, spin-polarised) on 4 vCPUs (AMD EPYC), summing to 34 s.", "r²SCAN+rVV10 relaxation, 6 runs (4 atoms): from 6 s (100 k-points, 3 steps) to 13 s (75 k-points, 11 steps) on 4 vCPUs (AMD EPYC), summing to 51 s.", "r²SCAN+rVV10 relaxation (96 atoms, 2×2×2 k-mesh, 4 steps): 1.8 min on 16 vCPUs (AMD EPYC).", "r²SCAN+rVV10 single point with band energies, 5 runs (4 atoms): from 5 s (100 k-points, bands at 24 k-points) to 7 s (100 k-points, bands at 70 k-points) on 4 vCPUs (AMD EPYC), summing to 30 s.", "r²SCAN+rVV10 single point with band energies (96 atoms, 1 k-point, bands at 1 k-point): 26 s on 16 vCPUs (AMD EPYC).", "The learned potential PET-MAD, relaxations of the shaken end members, with the choice of their supercell (96 atoms): 2.3 min on 4 vCPUs (AMD EPYC).", "HSE06 single point with band energies, 4 runs (4 atoms, bands at 4 k-points): from 14 s (100 k-points) to 23 s (144 k-points) on 16 vCPUs (AMD EPYC), summing to 71 s.", "icet and the learned potential PET-MAD, search for a special quasirandom structure, and its relaxation to start DFT from (96 atoms): 81 s on 4 vCPUs (AMD EPYC).", "r²SCAN+rVV10+SOC single point with band energies, 2 runs (4 atoms, 24 k-points, bands at 4 k-points): 9 to 13 s each on 4 vCPUs (AMD EPYC).", "r²SCAN+rVV10+SOC single point with band energies (96 atoms, 1 k-point, bands at 1 k-point): 2.4 min on 16 vCPUs (Intel Xeon).", "HSE06 single point with unfolded bands (96 atoms, 1 k-point, bands at 1 k-point): 14 min on 32 vCPUs (AMD EPYC).", "Together these used 9.4 vCPU-hours.", "Its runs, timed or not, include those on its pure end members."]}}